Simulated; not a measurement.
{"material": "amorphous In₄₈Sn₂₀W₂₀Zn₁₂ oxide", "family": "amorphous oxide semiconductors", "design": {"base": "In", "second": "W", "second_percent": 20, "third": "Sn", "third_percent": 20, "fourth": "Zn", "fourth_percent": 12}, "nominal_atomic_percent": {"In": 16.9, "O": 64.79, "Sn": 7.04, "W": 7.04, "Zn": 4.23}, "method": "One cell of this glass, which learned potentials quenched from the melt and DFT then relaxed. One cell's values scatter about the glass's. Springs kept the hot anions from pairing. So fast a quench leaves more disorder than a real glass has, and the composition may really crystallise or unmix. VASP then calculated the cells in r²SCAN+rVV10 at one k-point, without spin. A cell counts as relaxed if no force is over 0.15 eV/Å. A learned potential proposes how the ions follow a strain or a field, and directions in which it slides are pinned. That can leave one cell's modulus a fifth too high. The moduli are Voigt's averages, an upper bound. Neighbours are counted within 1.32 times the cation's usual distance to its three nearest anions, and their means are over the cations. The mean bond length averages each kind of bond's median. The formation energy is from the elements' crystals and molecules, whose runs had their own cutoff and k-meshes, with no correction. The electrons' responses are plain r²SCAN's. The spectrum is of independent electrons on a finer mesh, with the empty bands raised by HSE06's shift. Tauc's line is fitted where α is 30,000 to 200,000 per cm, and no gap is given where it ends well below the cells' lowest transitions. The index is at 633 nm, from ε∞ in a finite field, with that spectrum's dispersion.", "check_against_measurements": {"summary": "Against measurements on dense films and bulk glasses of oxides and oxynitrides, this method's mean error, and its root-mean-square error in a change, were: density 1% low and 5% (45 cases); Young's modulus 18% low and 21% (29 cases); index 1% high and 3% (34 cases); dielectric constant κ 3% low and 37% (76 cases); Tauc gap 13% low and 23% (31 cases, and 1 with no value). Over amorphous materials of all sorts, they were 1% high and 2% for 50 bond lengths, and 1% high and 13% for 53 coordination numbers. No formation energy or thermal conductivity was compared.", "properties": {"density": {"bar": "met", "least_change_taken_as_resolved": "12%"}, "Young's modulus": {"bar": "missed, with an error in a change of 21% (23% among films), against a bar of 11% and 64% for predicting no change", "least_change_taken_as_resolved": "26%"}, "refractive index": {"bar": "missed, with an error in a change of 4.1% among films, against a bar of 3.5% and 19% for predicting no change", "least_change_taken_as_resolved": "7%"}, "dielectric constant κ": {"bar": "missed, with an error in a change of 37% (45% among films), against a bar of 15% and 90% for predicting no change", "least_change_taken_as_resolved": "57%"}, "mean bond length": {"bar": "missed, with an error in a change of 2.7% among films, against a bar of 2% and 22% for predicting no change", "least_change_taken_as_resolved": "4%"}, "mean coordination number": {"bar": "missed, with an error in a change of 13% (15% among films), against a bar of 10% and 69% for predicting no change", "least_change_taken_as_resolved": "17%"}}}, "atoms_in_the_cell": {"In": 16, "O": 63, "Sn": 7, "W": 7, "Zn": 4}, "density_g_per_cm3": 6.749, "youngs_modulus_gpa": 92.706, "mean_coordination": 5.382, "mean_bond_length_angstrom": 2.049, "formation_energy_ev_per_atom": -1.901, "bulk_modulus_gpa": 97.88, "shear_modulus_gpa": 34.537, "failures": [], "structure_from_the_learned_potential": {"cubic_cell_side_angstrom": 10.906, "positions_angstrom": {"In": [[6.923, 9.995, 1.09], [4.75, 4.154, 3.21], [1.065, 3.752, 9.024], [3.515, 9.744, 0.039], [8.985, 0.015, 3.4], [5.044, 0.116, 3.676], [10.053, 2.335, 0.578], [9.045, 4.693, 8.372], [1.076, 7.634, 5.483], [6.106, 9.741, 8.284], [5.381, 2.17, 0.905], [8.669, 7.5, 2.155], [9.981, 1.856, 6.155], [0.846, 7.176, 9.222], [5.663, 4.668, 8.427], [2.422, 2.329, 1.542]], "O": [[2.731, 5.077, 9.289], [1.593, 9.664, 6.193], [0.91, 8.999, 3.646], [9.31, 1.783, 2.376], [7.731, 8.802, 7.438], [6.594, 3.533, 2.034], [6.733, 0.825, 0.011], [4.826, 9.837, 1.766], [6.789, 6.966, 5.957], [5.536, 2.835, 9.76], [8.499, 4.849, 3.482], [6.665, 7.795, 1.545], [0.336, 5.941, 4.151], [5.303, 8.723, 4.245], [3.188, 10.346, 4.183], [2.18, 3.607, 7.137], [10.563, 0.339, 4.768], [8.421, 6.217, 0.521], [9.719, 0.038, 7.343], [10.676, 5.366, 9.419], [3.557, 1.173, 0.167], [3.172, 1.054, 7.547], [1.976, 1.454, 5.289], [4.927, 1.338, 5.407], [1.646, 9.437, 1.015], [10.434, 3.305, 4.73], [1.042, 2.635, 10.823], [4.285, 2.043, 2.697], [6.369, 4.03, 5.055], [1.662, 6.755, 0.381], [7.963, 9.872, 4.931], [9.366, 0.714, 10.056], [5.428, 5.594, 10.344], [4.186, 7.608, 0.586], [3.699, 4.255, 1.308], [8.824, 9.553, 1.867], [2.432, 8.627, 9.219], [7.419, 5.959, 8.717], [3.554, 3.685, 4.863], [6.886, 0.542, 2.847], [8.676, 5.135, 6.157], [7.429, 3.313, 7.826], [1.088, 6.579, 7.279], [10.117, 4.269, 1.707], [4.645, 6.023, 7.24], [1.128, 0.116, 8.97], [10.675, 7.292, 2.018], [2.967, 6.794, 5.363], [1.378, 0.727, 2.671], [10.289, 8.799, 9.298], [8.06, 1.867, 5.172], [6.774, 8.903, 10.075], [10.301, 2.961, 7.896], [5.473, 6.088, 3.646], [4.592, 9.044, 6.974], [8.228, 7.216, 4.15], [4.372, 10.434, 9.194], [2.836, 7.289, 2.79], [4.818, 3.055, 7.226], [9.964, 8.134, 6.003], [6.824, 0.778, 7.869], [8.513, 3.327, 10.402], [1.531, 3.703, 2.92]], "Sn": [[6.891, 6.956, 10.405], [6.473, 2.196, 6.339], [4.899, 7.801, 2.522], [7.413, 1.951, 9.424], [3.509, 5.782, 0.046], [2.858, 9.93, 7.723], [4.769, 7.428, 5.752]], "W": [[10.872, 4.373, 3.398], [1.414, 7.895, 1.867], [7.53, 5.446, 4.881], [10.353, 10.549, 8.936], [8.249, 8.37, 5.788], [3.232, 2.49, 6.147], [1.459, 10.74, 4.21]], "Zn": [[4.118, 1.536, 9.186], [2.76, 5.659, 7.133], [7.666, 2.441, 3.253], [8.113, 4.464, 1.19]]}}, "structure_relaxed_by_dft": {"cubic_cell_side_angstrom": 10.873, "positions_angstrom": {"In": [[6.923, 9.941, 1.083], [4.756, 4.137, 3.202], [1.078, 3.72, 8.99], [3.513, 9.697, 0.045], [8.966, 0.005, 3.37], [5.052, 0.097, 3.688], [10.035, 2.337, 0.589], [9.015, 4.682, 8.365], [1.073, 7.598, 5.47], [6.077, 9.738, 8.272], [5.392, 2.108, 0.931], [8.652, 7.428, 2.161], [9.942, 1.853, 6.138], [0.824, 7.162, 9.198], [5.608, 4.654, 8.438], [2.419, 2.311, 1.549]], "O": [[2.826, 4.926, 9.267], [1.61, 9.637, 6.134], [0.878, 8.95, 3.597], [9.286, 1.78, 2.378], [7.701, 8.792, 7.45], [6.583, 3.518, 2.025], [6.717, 0.788, 10.858], [4.833, 9.799, 1.757], [6.76, 6.965, 5.951], [5.516, 2.818, 9.754], [8.477, 4.918, 3.446], [6.659, 7.742, 1.549], [0.351, 5.949, 4.137], [5.297, 8.707, 4.24], [3.168, 10.295, 4.06], [2.137, 3.608, 7.082], [10.53, 0.337, 4.758], [8.427, 6.199, 0.477], [9.675, 0.032, 7.317], [10.665, 5.333, 9.399], [3.546, 1.147, 0.192], [3.133, 1.091, 7.537], [1.991, 1.429, 5.231], [4.899, 1.321, 5.413], [1.617, 9.401, 0.988], [10.358, 3.336, 4.742], [1.055, 2.619, 10.791], [4.283, 2.023, 2.714], [6.35, 4.0, 5.013], [1.685, 6.727, 0.352], [7.936, 9.888, 4.941], [9.336, 0.714, 10.047], [5.436, 5.552, 10.37], [4.189, 7.587, 0.566], [3.664, 4.247, 1.347], [8.823, 9.489, 1.857], [2.442, 8.574, 9.157], [7.383, 5.947, 8.679], [3.543, 3.7, 4.841], [6.871, 0.539, 2.816], [8.613, 5.136, 6.142], [7.397, 3.316, 7.805], [1.08, 6.545, 7.262], [10.081, 4.261, 1.698], [4.626, 6.061, 7.276], [1.135, 0.092, 8.934], [10.646, 7.199, 1.957], [2.971, 6.777, 5.329], [1.318, 0.725, 2.633], [10.225, 8.764, 9.274], [8.03, 1.859, 5.159], [6.746, 8.876, 10.048], [10.261, 2.934, 7.892], [5.509, 6.064, 3.628], [4.572, 9.086, 6.925], [8.196, 7.248, 4.159], [4.343, 10.419, 9.17], [2.849, 7.254, 2.766], [4.791, 3.08, 7.192], [9.945, 8.142, 6.003], [6.809, 0.787, 7.834], [8.489, 3.327, 10.364], [1.516, 3.657, 2.943]], "Sn": [[6.875, 6.932, 10.369], [6.45, 2.209, 6.321], [4.894, 7.775, 2.517], [7.391, 1.951, 9.393], [3.499, 5.749, 0.055], [2.829, 9.928, 7.704], [4.748, 7.439, 5.768]], "W": [[10.833, 4.375, 3.391], [1.402, 7.869, 1.871], [7.473, 5.463, 4.854], [10.31, 10.517, 8.916], [8.223, 8.377, 5.791], [3.218, 2.492, 6.117], [1.444, 10.702, 4.178]], "Zn": [[4.075, 1.553, 9.183], [2.755, 5.617, 7.099], [7.657, 2.456, 3.265], [8.075, 4.462, 1.174]]}}, "run_times": ["melt and quench on the learned potential PET-MAD-S 1.6 (with VASP's single points, to correct its pressure), 6 runs (97 to 102 atoms): 3,815 to 4,821 s each on 16 vCPUs (AMD EPYC).", "r²SCAN+rVV10 relaxation in VASP, 6 runs (97 to 102 atoms): 1,199 to 6,296 s each on 16 vCPUs (AMD EPYC, Intel Xeon).", "r²SCAN response to a field in VASP, 4 runs (97 to 102 atoms): 3,063 to 4,460 s each on 16 vCPUs (AMD EPYC).", "r²SCAN+rVV10 force constants in VASP, 4 runs (97 to 102 atoms): 1,578 to 2,930 s each on 16 vCPUs (AMD EPYC, Intel Xeon).", "r²SCAN+rVV10 elastic constants in VASP, 6 runs (97 to 102 atoms): 2,863 to 3,974 s each on 16 vCPUs (AMD EPYC).", "HSE06 levels in VASP, 4 runs (97 to 102 atoms): 222 to 632 s each on 16 vCPUs (AMD EPYC, Intel Xeon).", "r²SCAN optical spectrum in VASP, 4 runs (97 to 102 atoms): 1,462 to 2,751 s each on 16 vCPUs (AMD EPYC, Intel Xeon)."]}